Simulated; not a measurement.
{"step": "O–H → H on another O, sought towards the channel's middle, in a cell of charge +1", "site": "one of the stack's own O atoms", "place": "3.0 Å into the amorphous HfO₂ from interface 2, amorphous In₂O₃ over amorphous HfO₂", "stack": "amorphous HfO₂ on amorphous In₂O₃", "series": ["a proton's hop in amorphous HfO₂, towards the channel's middle, in a stack of amorphous HfO₂ on amorphous In₂O₃, by its depth at interface 2, amorphous In₂O₃ over amorphous HfO₂"], "model": "The clean cell has 250 atoms and is 11.0 × 11.0 Å in the plane. It repeats 14 Å of amorphous In₂O₃ and 12 Å of amorphous HfO₂, with no vacuum. The periodic stack has 14 Å of amorphous In₂O₃ and 12 Å of amorphous HfO₂, with two abrupt interfaces and no hydrogen. Both glasses were melted and quenched together, with walls to keep their cations from mixing, on the learned potential NEP89, and then annealed on the learned potential PET-MAD, while a restraint kept the layers from polarising along the normal. This one was chosen from 8 that r²SCAN relaxed, by their energies, gaps, built-in fields and odd coordinations. r²SCAN aged it by keeping whichever of 420 local disturbances lowered it without ordering the glass further, and relaxed its atoms and its period at a fixed area. It is one model of many possible local structures.", "method": "Plane-wave PAW DFT in our DFT code, with waves that fade out about a cutoff of 510 eV and end at 561, the one k-point (¼, ¼, ¼) and 0.01 eV of Gaussian smearing. A model of springs sketched routes for this step, with its possible partners and the sides from which they meet. A learned potential followed those, and proposed 3 routes. The meta-GGA r²SCAN took a single point at each one's top, and relaxed the ends of each, with all atoms free in a fixed lattice. It ran a climbing-image nudged elastic band of five inner images on 1 of them. The screened hybrid HSE06 then relaxed that route's ends and band again. The values in the double range-separated hybrid HISS are single points on HSE06's structures. A charge's periodic images are removed by this study's own solution of Komsa and Pasquarello's model for layered dielectrics. A band edge is the bulk's in the same functional, lined up by the potential in its layer. Every functional's start, top and end were solved with a search for lower electronic states. This is one step at one site of one model, and another mechanism can be lower. The energies have no vibrations, tunnelling or temperature.", "known_errors": "Against 10 measured activation energies of H₂'s reaction with dangling bonds and of the H's loss, with zero-point terms, HSE06 was 0.35 eV off on average (16% of their size). That missed our marks, but beat predicting no change between like cases. The others' mean misses were: HISS 0.36 eV (17%), r²SCAN 0.39 eV (18%). At the Si and Ge of a channel, its barriers counted from H₂ in the gas were on average 0.33 eV too low (21%), and its energies to free an H atom 0.48 eV too high (18%). Some of the measured barriers count from H₂ dissolved in the oxide, which could move that first error by 0.1 eV (6%) either way. Those are all in Si, SiGe, SiC or SiO₂, and no other material's, passivant's or step's energy was checked. In 162 cases drawn at random, a wider search from another seed found a top over 0.1 eV lower in r²SCAN for 11, by up to 1.05 eV (65% of its barrier). In 124 cases, VASP's r²SCAN barrier on the same structures differed by 0.01 eV on average (0.9%).", "conventions": "The reaction energy is the end's less the start's. Each is this route's own local minimum, with the reactants or the products side by side, and their lowest form can lie well under it. Atoms keep their numbers in the clean stack, but for added ones and the site's own H, which follow those, and z runs across the layers. Each near atom is given in one periodic image, so a bond may cross the cell's edge. An IAO charge is an atom's charge in our DFT code's intrinsic atomic orbitals. This thin cell's gap is wider than the bulk's, so it can hold a carrier on atoms that it would leave in a thick layer.", "bonds_in_HSE06": {"broken": ["O103–H251"], "formed": ["Hf138–O227", "O215–H251"]}, "barrier_eV": {"HSE06": 0.49, "HISS": 0.59, "r²SCAN": 0.44}, "reverse_barrier_eV": {"HSE06": 0.35, "HISS": 0.41, "r²SCAN": 0.32}, "reaction_energy_eV": {"HSE06": 0.14, "HISS": 0.18, "r²SCAN": 0.13}, "agreement_of_the_functionals": {"spread_of_the_barrier": "0.15 eV, or 31% of HSE06's barrier", "all_give_the_reaction_energy_one_sign": true}, "paths": {"HSE06": {"distance_along_it_angstrom": [0.0, 0.64, 1.21, 1.67, 2.12, 2.66, 3.08], "uncorrected_energy_eV": [0.0, 0.12, 0.49, 0.26, 0.22, 0.16, 0.14], "lengths_angstrom": {"O103–H251": [0.96, 0.98, 1.23, 1.75, 2.06, 2.47, 2.72], "Hf138–O227": [2.94, 2.85, 2.81, 2.8, 2.74, 2.62, 2.51], "O215–H251": [2.28, 1.91, 1.23, 1.0, 0.98, 0.97, 0.97]}}, "r²SCAN": {"distance_along_it_angstrom": [0.0, 0.64, 1.21, 1.64, 2.09, 2.55, 3.02], "uncorrected_energy_eV": [0.0, 0.09, 0.45, 0.26, 0.22, 0.17, 0.13], "lengths_angstrom": {"O103–H251": [0.97, 0.98, 1.24, 1.72, 2.04, 2.39, 2.7], "Hf138–O227": [2.9, 2.78, 2.75, 2.7, 2.66, 2.58, 2.5], "O215–H251": [2.23, 1.92, 1.23, 1.01, 0.98, 0.98, 0.98]}}}, "hydrogen's_vibrations_in_r²SCAN": {"moving_atoms_with_all_others_held": ["H251"], "harmonic_modes_per_cm": {"start": [802, 815, 3536], "top": ["922i", 1374, 1426], "end": [708, 911, 3405]}, "zero_point_energy_to_add_eV": {"barrier": {"H": -0.146, "D": -0.103}, "reverse_barrier": {"H": -0.138, "D": -0.098}, "reaction_energy": {"H": -0.008, "D": -0.006}}}, "rates": {"about": "Estimates as (kT/h) exp(−barrier/kT), with any zero-point term above, and with no entropy or tunnelling. They are for atoms that already lie as at that end, so the supply of a reactant isn't in them. A barrier under 0.15 eV has none, nor has a path with no top between its ends, or an end that is held or that lies over a dip. The isotope ratio is from the harmonic partition functions of the modes above. An error of 0.1 eV is a factor of 18 at 125 °C, and of 6 at 400 °C.", "forward at 125 °C": {"log10_per_second": {"HSE06": 8.6, "HISS": 7.3, "r²SCAN": 9.2}, "spread_in_decades": 1.9, "rate_over_that_with_D_for_every_moving_H": 3.9}, "forward at 400 °C": {"log10_per_second": {"HSE06": 10.6, "HISS": 9.8, "r²SCAN": 10.9}, "spread_in_decades": 1.1, "rate_over_that_with_D_for_every_moving_H": 2.4}, "reverse at 125 °C": {"log10_per_second": {"HSE06": 10.2, "HISS": 9.5, "r²SCAN": 10.6}, "spread_in_decades": 1.1, "rate_over_that_with_D_for_every_moving_H": 3.7}, "reverse at 400 °C": {"log10_per_second": {"HSE06": 11.6, "HISS": 11.1, "r²SCAN": 11.8}, "spread_in_decades": 0.7, "rate_over_that_with_D_for_every_moving_H": 2.4}}, "electrons_in_HSE06": {"gap of amorphous In₂O₃, eV": 2.04, "start": {"iao_charges": {"H251": 0.38, "O103": -0.74, "O215": -0.84}}, "top": {"iao_charges": {"H251": 0.35, "O103": -0.79, "O215": -0.82}}, "end": {"iao_charges": {"H251": 0.37, "O103": -0.77, "O215": -0.74}}}, "ends_in_HSE06": {"start": [{"atom": "H251", "bonds_angstrom": {"O103": 0.965}}, {"atom": "O103", "bonds_angstrom": {"H251": 0.965, "Hf168": 2.159, "Hf148": 2.257, "Hf137": 2.35}, "bond_angles_degrees": [94.7, 101.3, 107.0, 111.6, 113.7, 127.5]}, {"atom": "O215", "bonds_angstrom": {"In6": 2.111, "Hf151": 2.158, "In14": 2.267}, "bond_angles_degrees": [100.8, 117.7, 118.3]}], "end": [{"atom": "H251", "bonds_angstrom": {"O215": 0.973}}, {"atom": "O103", "bonds_angstrom": {"Hf168": 2.03, "Hf148": 2.1, "Hf137": 2.126}, "bond_angles_degrees": [99.8, 117.3, 130.3]}, {"atom": "O215", "bonds_angstrom": {"H251": 0.973, "In6": 2.183, "Hf151": 2.322, "In14": 2.385}, "bond_angles_degrees": [94.2, 100.3, 108.5, 114.6, 115.9, 120.3]}]}, "near_atoms_in_HSE06_angstrom": {"start": {"H251": [-0.13, 0.15, -0.4], "O103": [-0.57, 0.48, -1.19], "O215": [0.75, -0.7, 1.53], "O195": [1.05, -1.55, -1.09], "O179": [-2.14, -0.34, 0.94], "In6": [2.35, 0.47, 0.8], "O65": [-0.29, 2.3, 0.83], "Hf151": [0.33, -2.57, 0.53], "Hf168": [-0.71, 2.64, -1.18], "Hf148": [-2.78, 0.14, -0.93], "Hf138": [-1.63, 1.29, 2.03], "Hf137": [0.41, -0.88, -2.84], "O244": [2.14, 1.98, -0.63], "O105": [-1.69, -1.38, -2.43], "O227": [-2.61, 2.17, -0.59], "O222": [1.3, 0.85, -3.22], "O72": [2.26, -3.19, 0.45], "O172": [-1.64, 2.2, -3.01], "O77": [0.61, -3.41, 2.41], "O211": [-1.58, 0.38, 3.79], "In14": [0.81, -1.39, 3.69], "O216": [1.18, 0.51, 4.53]}, "top, those over 0.1 Å from the start": {"H251": [0.0, 0.0, 0.0], "O103": [-0.52, 0.41, -1.04], "O215": [0.53, -0.45, 1.02], "O195": [1.08, -1.71, -1.21], "O179": [-2.24, -0.33, 0.99], "In6": [2.37, 0.54, 0.73], "Hf168": [-0.6, 2.53, -1.18], "O244": [2.08, 2.07, -0.65], "O77": [0.6, -3.16, 2.45], "In14": [0.81, -1.49, 3.88]}, "end, those over 0.1 Å from the start": {"H251": [-0.07, -0.33, 1.22], "O103": [-0.61, 0.45, -1.33], "O179": [-2.04, -0.34, 0.99], "In6": [2.4, 0.49, 0.69], "O65": [-0.2, 2.23, 0.92], "Hf151": [0.39, -2.74, 0.42], "Hf168": [-0.56, 2.47, -1.14], "Hf148": [-2.64, 0.11, -0.94], "Hf138": [-1.79, 1.45, 1.95], "Hf137": [0.35, -0.82, -2.73], "O227": [-2.47, 2.12, -0.38], "O172": [-1.63, 2.32, -2.97], "O211": [-1.66, 0.46, 3.69], "In14": [0.83, -1.45, 3.77]}}, "run_times": ["r²SCAN relaxation in our DFT code (250 atoms): 114 s on 16 vCPUs (AMD EPYC).", "r²SCAN single point with a search for lower states in our DFT code, 4 runs (250 to 251 atoms): 163 to 445 s each on 32 vCPUs (AMD EPYC, Intel Xeon).", "sketches of the reaction's routes from a model of springs: 5 s on 2 vCPUs (AMD EPYC).", "searches for saddles and their ends with a learned potential, and not DFT (251 atoms): 18 s on one shared H100.", "r²SCAN single point in our DFT code, 3 runs (251 atoms): 96 to 182 s each on 16 vCPUs (AMD EPYC, Intel Xeon).", "r²SCAN relaxation of a reaction's end in our DFT code, 6 runs (251 atoms): 199 to 279 s each on 16 vCPUs (AMD EPYC).", "r²SCAN elastic band in our DFT code (251 atoms): 802 s on 32 vCPUs (AMD EPYC).", "HSE06 relaxation in our DFT code (250 atoms): 29 s on one H200.", "HSE06 single point with a search for lower states in our DFT code, 4 runs (250 to 251 atoms): 55 to 62 s each on one H200.", "HSE06 relaxation of a reaction's end in our DFT code, 2 runs (251 atoms): 23 to 26 s each on one H100.", "HSE06 elastic band in our DFT code (251 atoms): 110 s on one H200.", "HISS single point with a search for lower states in our DFT code, 4 runs (250 to 251 atoms): 76 to 95 s each on one H200.", "r²SCAN displacements of hydrogen in our DFT code, 3 runs (251 atoms): 359 to 689 s each on 16 vCPUs (AMD EPYC, Intel Xeon)."]}